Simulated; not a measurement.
{"formula": "Ba3Mg2Zn4", "space_group": "C2/m", "property": "Bader charges", "method": {"name": "r²SCAN, with Bader's analysis of the density", "program": "our DFT code", "known_error": "In our tests on over 100 crystals, our DFT code's and VASP's mean charges of an element differed by 0.01 e in the median, and by about 0.3 e at most, in perchlorates, where our DFT code's match a calculation with all the electrons."}, "notes": ["Sites are numbered by element in the order of the structure's list, and are given only where an element's atoms differ by 0.05 e or more.", "A Bader charge is not an oxidation state: in a salt it's usually smaller, and in an alloy it also counts how the atoms share the space.", "Our own script averages the atoms' charges, and gives any maximum of the density on a bond between two like atoms of a non-metal or metalloid to those atoms.", "Electrons between the atoms, as in an electride, count as an atom's unless the density has a maximum there."], "values": {"mean_charges_e": {"Ba": 1.1, "Mg": 0.96, "Zn": -1.3}, "charges_of_unlike_sites_e": {"Ba1": 1.18, "Ba2": 1.05, "Zn1": -1.63, "Zn2": -0.97}, "mean_basin_volumes_Å3": {"Ba": 31.8, "Mg": 15.5, "Zn": 37.1}}, "structure": {"cell": {"a": 13.544, "b": 4.68, "c": 9.389, "beta": 112.55}, "sites": [["Ba", "2a", 0, 0, 0], ["Ba", "4i", 0.383, 0, 0.306], ["Mg", "4i", 0.3156, 0, 0.6502], ["Zn", "4i", 0.0973, 0, 0.42], ["Zn", "4i", 0.2654, 0, 0.9378]], "relaxed_in": "r²SCAN", "starting_structure": "a calculated one from the Alexandria database"}, "ground_state": {"method": "r²SCAN", "program": "our DFT code", "energy_above_hull_meV_per_atom": 57, "magnetic_order": "none"}, "notes_on_the_results": {"notes": ["The remaining notes are on the crystal's structure and ground state.", "Another structure of this formula, one from Alexandria in space group C2/m too but with its atoms arranged differently, lies 28 meV per atom below the crystal."]}, "run_times": {"this_property": ["Our DFT code, r²SCAN single point with Bader charges (9 atoms, 392 k-points): 26 s on 16 vCPUs (Intel Xeon)."]}}